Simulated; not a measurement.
{"formula": "Cu2ZnGeSe4", "space_group": "I-4", "property": "the gap and the moments in a hybrid functional", "method": {"name": "a hybrid functional, starting from the crystal as relaxed in r²SCAN", "program": "dft", "settings": {"hybrid": "r2SCANh"}, "run_in": "r²SCANh", "as_run": ["The DFT code calculated the crystal as relaxed in r²SCAN, with no atom moved, in r²SCANh, which has 10% exact exchange at every range, with the rest of exchange and correlation from r²SCAN."], "in_general": "Bands and any moments are made self-consistent in the hybrid from the ground state's magnetic order, with atoms held and without spin–orbit coupling. The less a crystal screens, the more exact exchange it needs. In our tests against 125 nonmagnetic solids' measured gaps, HSE06 was mostly nearer where PBE0 gave under 5 eV, which averaged 0.5 too wide. PBE0 was nearer above. Beyond 6.5 eV both fell short. The DFT code gives the levels and the moments, and our own scripts find the band edges among them.", "caveats": ["Those differ slightly, which adds to the error of any difference between the runs, and can by itself fail a check."]}, "notes": ["The DFT code calculated the crystal as relaxed in r²SCAN, with no atom moved, in r²SCANh, which has 10% exact exchange at every range, with the rest of exchange and correlation from r²SCAN."], "values": {"band_gap_by_r²SCANh_in_eV": 0.91}, "structure": {"cell": {"a": 5.599, "c": 11.109}, "sites": [["Cu", "2a", 0, 0, 0], ["Cu", "2c", 0, 0.5, 0.25], ["Zn", "2b", 0, 0, 0.5], ["Ge", "2d", 0, 0.5, 0.75], ["Se", "8g", 0.2462, 0.2452, 0.1256]], "relaxed_in": "r²SCAN", "starting_structure": "a calculated one from the Open Quantum Materials Database"}, "notes_on_the_results": {"notes": ["Band gap (r²SCANh): 0.91 eV, direct, at Γ. r²SCAN's own gap is 0.31 eV, and direct."]}, "run_times": {"this_calculation": ["r²SCANh single point (8 atoms, 5×5×5 k-mesh): 17 s on 16 vCPUs (AMD EPYC).", "r²SCANh single point with band energies (8 atoms, 5×5×5 k-mesh, bands at 1 k-point): 49 s on 16 vCPUs (AMD EPYC).", "r²SCANh single point (8 atoms, 5×5×5 k-mesh): 37 s on 16 vCPUs (AMD EPYC).", "Together these used 27 vCPU-minutes."]}}